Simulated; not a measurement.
{"formula": "CsKPH", "space_group": "P3m1", "property": "Bader charges", "method": {"name": "r²SCAN+rVV10, with Bader's analysis of the density", "program": "our DFT code", "known_error": "In our tests on over 100 crystals, our DFT code's and VASP's mean charges of an element differed by 0.01 e in the median, and by about 0.3 e at most, in perchlorates, where our DFT code's match a calculation with all the electrons."}, "notes": ["A Bader charge is not an oxidation state: in a salt it's usually smaller, and in an alloy it also counts how the atoms share the space.", "Our own script averages the atoms' charges, and gives any maximum of the density on a bond between two like atoms of a non-metal or metalloid to those atoms.", "The remaining notes are on the crystal's structure and ground state.", "The gap in r²SCAN+rVV10 is typically 20 to 30% too narrow, by our tests."], "values": {"mean_charges_e": {"Cs": 0.7, "K": 0.75, "P": -0.86, "H": -0.59}, "mean_basin_volumes_Å3": {"Cs": 40.9, "K": 24.3, "P": 42.2, "H": 11.3}}, "structure": {"cell": {"a": 5.492, "c": 4.545}, "sites": [["Cs", "1a", 0, 0, 0], ["K", "1b", "1/3", "2/3", 0.4196], ["P", "1c", "2/3", "1/3", 0.586], ["H", "1c", "2/3", "1/3", 0.9037]], "relaxed_in": "r²SCAN+rVV10", "starting_structure": "a calculated one from the Alexandria database"}, "ground_state": {"method": "r²SCAN+rVV10", "program": "our DFT code", "energy_above_hull_meV_per_atom": 40, "magnetic_order": "none"}, "run_times": {"this_property": ["Our DFT code, r²SCAN+rVV10 single point with Bader charges (4 atoms, 384 k-points): 9 s on 4 vCPUs (Intel Xeon)."]}}